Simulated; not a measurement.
{"formula": "ZrRh2", "space_group": "C2/m", "property": "relaxed structure and formation energy", "method": {"name": "r²SCAN", "program": "dft", "known_error": "On alloys and other crystals with few anions or none in our tests, it missed measured formation enthalpies by 0.05 eV per atom and volumes by 1.5% on average. Its competing phases and elements may have used any of our builds. Put on one zero, their energies agreed within 0.13 meV per atom in nine of ten, but about one magnetic run in fifty ended in another state."}, "notes": ["A learned potential took the relaxation's first steps, and DFT finished it. No distortion of lower symmetry was looked for, except any that an order of spins or orbitals brings, so the crystal may be unstable against one.", "The hull is built from a list of measured and predicted phases of these elements, in the same method. Most of those were relaxed by a learned potential and then loosely by DFT, which in a few left the potential's cell as it was.", "In our tests the cohesive energies of 22 transition metals missed by 0.4 eV per atom on average, and a compound carries its elements' errors in proportion.", "The states at the Fermi level are averaged over about 0.1 eV.", "A label such as Rh1 counts that element's sites, in the structure's order.", "The formation energy is relative to ω-Zr (lower in r²SCAN than its usual form) and fcc Rh."], "caution": "Some of these results are doubtful; see the notes after them.", "values": {"formation_energy_eV_per_atom": -0.774, "energy_above_hull_meV_per_atom": 49, "cohesive_energy_eV_per_atom": 6.3, "band_gap_eV": 0.0, "states_at_fermi_level_per_eV_per_atom": 0.74, "unenhanced_sommerfeld_coefficient_mJ_per_K2_per_mol_of_atoms": 1.75, "density_g_per_cm3": 10.25, "volume_Å3_per_atom": 16.04, "magnetic_order": "none", "dimensions_of_bonding": 3, "is_polar": false, "nearest_neighbours_Å": {"Zr–Rh": 2.73}, "neighbours": {"Zr": "10 Rh at 2.73 to 3.08 Å and 2 Zr at 3.26 Å", "Rh1": "6 Zr (4 at 2.75 and 2 at 3.08 Å) and 6 Rh (2 at 2.77 and 4 at 2.90 Å) [cuboctahedron]", "Rh2": "4 Zr at 2.74 Å and 8 Rh (2 at 2.77, 2 at 2.78 and 4 at 2.88 Å) [cuboctahedron]", "Rh3": "5 Zr at 2.73 to 2.82 Å and 7 Rh at 2.78 to 2.92 Å [cuboctahedron]"}, "lowest_mixture_of_other_formulas": [{"formula": "Zr3Rh5", "space_group": "Cmcm", "share_of_atoms": 0.667, "formation_energy_eV_per_atom": -0.865, "structure_is_from": "the Materials Project"}, {"formula": "ZrRh3", "space_group": "Pm-3m", "share_of_atoms": 0.333, "formation_energy_eV_per_atom": -0.74, "structure_is_from": "the Materials Project"}], "energy_above_that_mixture_meV_per_atom": 49}, "structure": {"cell": {"a": 8.797, "b": 4.066, "c": 5.536, "beta": 103.5}, "sites": [["Zr", "4i", 0.3581, 0, 0.199], ["Rh", "2a", 0, 0, 0], ["Rh", "2c", 0, 0, 0.5], ["Rh", "4i", 0.3223, 0, 0.6799]], "relaxed_in": "r²SCAN", "before_relaxation": {"source": "a calculated one from the Alexandria database", "space_group": "C2/m", "cell": {"a": 8.862, "b": 4.094, "c": 5.602, "beta": 103.74}, "sites": [["Zr", "4i", 0.3566, 0, 0.1979], ["Rh", "2a", 0, 0, 0], ["Rh", "2c", 0, 0, 0.5], ["Rh", "4i", 0.3233, 0, 0.6796]]}}, "notes_on_the_results": {"notes": ["Another structure of this formula, one from OQMD in space group Pnma, lies 27 meV per atom below the crystal. That structure has a formation energy of −0.801 eV per atom and 16.1 Å³ per atom, and is listed with 12 atoms in its primitive cell. On its own mesh of k-points, that structure's gap is zero in r²SCAN.", "No lower state came from starting with parallel or opposed spins."]}, "run_times": {"relaxation_and_ground_state": ["The learned potential PET-MAD, first guess at the structure, which DFT may not use (6 atoms): 15 s on 4 vCPUs (AMD EPYC).", "r²SCAN single point, 7 runs (6 atoms): from 16 s (360 k-points, light settings) to 40 s (972 k-points) on 4 vCPUs (Intel Xeon), summing to 2.9 min.", "r²SCAN single point, 4 runs (12 atoms, spin-polarised, light settings): from 10 s to 23 s (both of those: 192 k-points) on 16 vCPUs, summing to 77 s.", "r²SCAN relaxation (6 atoms, 450 k-points, 6 steps): 5 s on 16 vCPUs (AMD EPYC).", "r²SCAN single point with band energies (6 atoms, 480 k-points, bands at 596 k-points): 18 s on 16 vCPUs (Intel Xeon).", "Together these used 39 vCPU-minutes."]}}